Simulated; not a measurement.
{"material": "amorphous Si₅₅H₃₁N₈O₆ at 1.809 g/cm³", "family": "covalent amorphous films", "design": {"base": "Si", "second": "O", "second_percent": 6, "third": "H", "third_percent": 31, "fourth": "N", "fourth_percent": 8, "packing": 80}, "nominal_atomic_percent": {"H": 31.0, "N": 8.0, "O": 6.0, "Si": 55.0}, "method": "One cell of this glass, which learned potentials quenched from the melt and DFT then relaxed. One cell's values scatter about the glass's. Springs hindered gas molecules from forming while it was hot, and O from bonding to C or H. The density is an input. So fast a quench leaves far more dangling bonds than a real film has, and the composition may really crystallise or unmix. VASP then calculated the cells in r²SCAN+rVV10 at one k-point, without spin. A cell counts as relaxed if no force is over 0.15 eV/Å. A learned potential proposes how the ions follow a strain or a field, and directions in which it slides are pinned. That can leave one cell's modulus a fifth too high. The moduli are Voigt's averages, an upper bound. Neighbours are counted within 0.4 Å of the sum of their covalent radii but not across four-membered rings, and their means are over the atoms other than hydrogen. The mean bond length averages each kind of bond's median, and leaves out bonds to hydrogen. The formation energy is from the elements' crystals and molecules, whose runs had their own cutoff and k-meshes, with no correction. The electrons' responses are plain r²SCAN's. The spectrum is of independent electrons on a finer mesh, with the empty bands raised by HSE06's shift. The index is at 633 nm, from ε∞ in a finite field, with that spectrum's dispersion. A defect's absorption can pull a cell's index below √ε∞.", "check_against_measurements": {"summary": "Against measurements on deposited films, at their measured densities, this method's mean error, and its root-mean-square error in a change, were: Young's modulus 15% high and 31% (9 cases, and 4 with no value); index 31% high and 76% (10 cases, and 7 with no value); dielectric constant κ 4% low and 23% (13 cases, and 1 with no value). Over amorphous materials of all sorts, they were 1% high and 2% for 50 bond lengths, and 1% high and 13% for 53 coordination numbers. The index did no better than predicting no change. No formation energy or thermal conductivity was compared.", "properties": {"Young's modulus": {"bar": "missed, with an error in a change of 31%, against a bar of 22% and 143% for predicting no change", "least_change_taken_as_resolved": "37%"}, "dielectric constant κ": {"bar": "missed, with an error in a change of 23%, against a bar of 15% and 40% for predicting no change", "least_change_taken_as_resolved": "27%"}, "mean bond length": {"bar": "missed, with an error in a change of 2.7% among films, against a bar of 2% and 22% for predicting no change", "least_change_taken_as_resolved": "4%"}, "mean coordination number": {"bar": "missed, with an error in a change of 13% (15% among films), against a bar of 10% and 69% for predicting no change", "least_change_taken_as_resolved": "17%"}}, "failed": {"refractive index": "an error in a change of 76%, against a bar of 3.5% and 18% for predicting no change"}}, "caution": "Some of these results are doubtful; see the notes after them.", "atoms_in_the_cell": {"H": 39, "N": 11, "O": 7, "Si": 70}, "density_g_per_cm3": 1.809, "youngs_modulus_gpa": 57.679, "mean_coordination": 3.739, "mean_bond_length_angstrom": 2.209, "formation_energy_ev_per_atom": -0.229, "pressure_gpa": -1.894, "bulk_modulus_gpa": 30.319, "shear_modulus_gpa": 24.38, "failures": [], "structure_from_the_learned_potential": {"cubic_cell_side_angstrom": 12.775, "positions_angstrom": {"H": [[2.148, 0.1, 1.333], [12.721, 5.239, 5.655], [3.372, 1.185, 12.384], [3.082, 11.324, 7.03], [4.41, 6.62, 1.863], [5.013, 8.763, 8.625], [0.647, 10.339, 0.132], [0.294, 10.717, 6.997], [3.257, 6.297, 5.915], [3.25, 11.643, 5.389], [2.373, 9.164, 0.665], [4.043, 7.117, 11.296], [6.264, 8.77, 10.316], [3.169, 2.245, 9.643], [3.274, 3.666, 1.212], [2.196, 4.551, 12.255], [1.537, 4.232, 2.508], [4.978, 12.213, 10.245], [1.399, 1.04, 3.449], [2.2, 6.519, 0.964], [3.771, 12.043, 3.055], [3.559, 4.44, 4.281], [2.468, 12.724, 6.413], [3.185, 2.807, 11.16], [2.89, 11.635, 12.196], [12.71, 8.622, 2.939], [6.534, 3.804, 0.261], [4.171, 10.483, 3.364], [10.725, 1.34, 7.84], [3.024, 9.096, 7.333], [4.825, 8.724, 3.256], [0.817, 6.19, 7.967], [5.413, 2.029, 10.532], [0.274, 7.538, 5.072], [12.593, 3.91, 7.608], [2.43, 3.65, 5.726], [4.02, 9.444, 0.531], [2.574, 5.62, 10.367], [5.655, 10.51, 0.589]], "N": [[2.763, 2.974, 10.241], [10.518, 6.55, 4.879], [11.387, 7.095, 7.165], [11.921, 6.166, 9.978], [3.193, 4.754, 8.01], [5.605, 4.224, 0.271], [4.304, 6.53, 12.084], [3.241, 12.065, 6.35], [5.042, 4.578, 10.199], [4.184, 11.424, 3.75], [3.3, 8.781, 0.777]], "O": [[1.206, 10.284, 10.405], [0.252, 8.412, 8.93], [6.349, 0.264, 3.203], [2.784, 8.222, 9.742], [6.973, 0.504, 0.626], [0.793, 7.738, 11.429], [5.063, 1.937, 1.638]], "Si": [[6.535, 1.313, 1.963], [8.164, 1.854, 5.828], [1.271, 8.681, 10.172], [4.002, 6.1, 7.188], [11.148, 1.207, 12.555], [9.575, 12.637, 11.471], [0.555, 2.687, 8.031], [2.331, 0.156, 12.64], [11.967, 0.955, 7.09], [3.548, 7.096, 0.759], [4.967, 4.276, 3.81], [9.532, 12.061, 2.523], [5.821, 3.085, 9.554], [9.658, 9.773, 3.247], [9.977, 3.182, 0.606], [0.051, 1.489, 2.973], [10.984, 6.795, 0.835], [11.377, 1.698, 4.895], [8.161, 2.948, 9.603], [8.755, 7.147, 9.76], [2.693, 3.304, 7.143], [5.506, 5.357, 11.738], [0.886, 2.721, 10.39], [8.388, 12.72, 7.415], [9.095, 4.199, 11.428], [6.264, 5.56, 6.487], [12.082, 6.571, 5.637], [11.499, 8.784, 2.078], [9.792, 7.29, 6.33], [6.349, 11.801, 9.79], [12.5, 6.449, 11.618], [4.811, 2.26, 7.381], [9.499, 4.18, 8.004], [7.174, 9.862, 10.771], [5.002, 0.107, 6.45], [9.289, 9.507, 9.732], [6.148, 3.277, 5.755], [12.438, 6.945, 8.507], [0.731, 4.293, 12.223], [9.975, 3.404, 5.777], [9.831, 10.793, 7.553], [8.561, 6.715, 1.065], [7.833, 8.738, 2.069], [12.108, 11.506, 7.83], [12.008, 10.507, 0.584], [9.189, 9.526, 5.614], [6.413, 11.378, 7.455], [7.731, 6.127, 11.685], [6.194, 8.417, 3.772], [0.41, 0.662, 11.369], [6.329, 6.116, 4.223], [8.062, 5.174, 2.882], [6.857, 10.101, 5.387], [10.352, 5.424, 9.833], [8.185, 0.58, 9.68], [3.411, 4.634, 9.696], [4.692, 3.538, 1.571], [3.682, 8.195, 8.332], [11.207, 4.731, 2.012], [9.272, 1.186, 3.899], [10.808, 10.646, 11.241], [10.02, 5.089, 4.071], [8.356, 2.798, 2.338], [0.411, 3.584, 1.77], [12.725, 11.389, 10.135], [5.733, 12.041, 4.338], [8.209, 6.139, 7.67], [11.614, 12.636, 1.637], [8.199, 12.149, 0.537], [7.085, 10.136, 0.328]]}}, "structure_relaxed_by_dft": {"cubic_cell_side_angstrom": 12.775, "positions_angstrom": {"H": [[2.087, 0.094, 1.334], [12.754, 5.154, 5.679], [3.292, 1.365, 12.482], [3.402, 11.48, 7.391], [4.774, 6.97, 1.675], [4.913, 8.859, 8.69], [0.69, 10.401, 0.203], [0.483, 10.746, 7.09], [3.166, 6.374, 5.927], [3.416, 11.632, 5.719], [2.252, 9.098, 0.595], [3.952, 7.042, 11.175], [6.355, 8.672, 10.301], [3.154, 2.239, 9.601], [3.225, 3.613, 1.025], [2.151, 4.596, 12.287], [1.512, 4.152, 2.478], [5.064, 12.095, 10.22], [1.331, 0.994, 3.47], [2.474, 6.477, 1.152], [3.657, 12.036, 3.373], [3.256, 4.917, 4.048], [2.706, 0.028, 6.686], [3.175, 2.787, 11.127], [2.968, 11.802, 12.127], [12.737, 8.528, 2.915], [6.576, 4.059, 0.474], [4.192, 10.484, 3.536], [10.775, 1.343, 7.956], [2.937, 9.107, 7.364], [4.887, 8.876, 3.146], [0.849, 6.236, 7.962], [5.366, 1.962, 10.4], [0.284, 7.464, 5.07], [12.518, 3.909, 7.588], [2.38, 3.653, 5.69], [3.839, 9.577, 0.303], [2.558, 5.588, 10.372], [5.66, 10.358, 0.493]], "N": [[2.748, 2.962, 10.208], [10.529, 6.456, 4.898], [11.388, 7.046, 7.157], [11.907, 6.118, 9.954], [3.185, 4.788, 7.983], [5.596, 4.286, 0.297], [4.329, 6.546, 11.979], [3.484, 12.146, 6.623], [5.035, 4.54, 10.174], [4.217, 11.411, 3.951], [3.213, 8.81, 0.499]], "O": [[1.186, 10.259, 10.477], [0.18, 8.414, 8.988], [6.311, 0.22, 3.151], [2.714, 8.189, 9.745], [6.932, 0.511, 0.616], [0.739, 7.691, 11.457], [5.058, 2.018, 1.709]], "Si": [[6.506, 1.326, 1.963], [7.901, 1.777, 5.873], [1.223, 8.657, 10.216], [3.969, 6.154, 7.163], [11.12, 1.178, 12.58], [9.557, 12.609, 11.487], [0.546, 2.717, 7.984], [2.313, 0.254, 12.651], [11.96, 0.929, 7.126], [3.693, 7.19, 0.68], [4.664, 4.53, 3.732], [9.474, 12.037, 2.534], [5.81, 3.061, 9.479], [9.704, 9.742, 3.245], [9.933, 3.131, 0.622], [12.76, 1.462, 2.998], [10.951, 6.768, 0.815], [11.297, 1.664, 4.935], [8.149, 2.861, 9.578], [8.774, 7.033, 9.745], [2.698, 3.326, 7.107], [5.516, 5.339, 11.695], [0.876, 2.73, 10.352], [8.662, 12.594, 7.353], [9.099, 4.114, 11.41], [6.199, 5.665, 6.384], [12.102, 6.486, 5.644], [11.52, 8.736, 2.073], [9.794, 7.232, 6.329], [6.433, 11.714, 9.734], [12.449, 6.401, 11.604], [4.857, 2.384, 7.278], [9.442, 4.103, 7.967], [7.27, 9.779, 10.717], [5.278, 0.249, 6.507], [9.408, 9.359, 9.764], [5.978, 3.468, 5.507], [12.43, 6.94, 8.502], [0.694, 4.267, 12.227], [9.789, 3.314, 5.748], [9.959, 10.637, 7.645], [8.539, 6.679, 1.031], [7.886, 8.734, 2.026], [12.194, 11.462, 7.861], [12.033, 10.504, 0.622], [9.261, 9.48, 5.62], [6.612, 11.38, 7.419], [7.739, 6.056, 11.65], [6.224, 8.507, 3.697], [0.378, 0.68, 11.366], [6.238, 6.206, 4.113], [8.004, 5.152, 2.868], [6.948, 10.117, 5.366], [10.359, 5.318, 9.789], [8.267, 0.479, 9.608], [3.402, 4.629, 9.668], [4.608, 3.598, 1.544], [3.623, 8.215, 8.35], [11.158, 4.709, 2.006], [9.182, 1.124, 3.998], [10.804, 10.619, 11.313], [9.961, 5.032, 4.077], [8.331, 2.76, 2.395], [0.354, 3.534, 1.764], [12.724, 11.377, 10.19], [5.78, 12.079, 4.39], [8.164, 6.085, 7.629], [11.57, 12.609, 1.66], [8.15, 12.149, 0.538], [7.118, 10.091, 0.268]]}}, "notes_on_the_results": {"known_limit": "A later test found that the cells of amorphous Si₅₅H₃₁N₈O₆ at 1.809 g/cm³ (a packing of 80) have partly unmixed. On average, Si is 80% of the atoms in a cell's richer half and 33% in the other, where a random mix would give about 62% and 48%. The means over the cells may therefore depend on their size, and needn't be a uniform film's. "}, "run_times": ["melt and quenches on learned NEPs in LAMMPS, and an anneal on PET-MAD-S 1.6, 6 runs (127 to 129 atoms): 2,988 to 9,094 s each on 4 vCPUs (AMD EPYC, Intel Xeon).", "r²SCAN+rVV10 relaxation in VASP, 6 runs (127 to 129 atoms): 603 to 2,187 s each on 16 vCPUs (AMD EPYC, Intel Xeon).", "r²SCAN response to a field in VASP, 4 runs (127 to 129 atoms): 984 to 2,276 s each on 16 vCPUs (AMD EPYC, Intel Xeon).", "r²SCAN+rVV10 force constants in VASP, 4 runs (127 to 129 atoms): 776 to 1,518 s each on 16 vCPUs (AMD EPYC, Intel Xeon).", "r²SCAN+rVV10 elastic constants in VASP, 6 runs (127 to 129 atoms): 1,340 to 2,786 s each on 16 vCPUs (AMD EPYC).", "HSE06 levels in VASP, 4 runs (127 to 129 atoms): 129 to 153 s each on 16 vCPUs (AMD EPYC, Intel Xeon).", "r²SCAN optical spectrum in VASP, 4 runs (127 to 129 atoms): 608 to 882 s each on 16 vCPUs (Intel Xeon).", "r²SCAN response to a field in VASP (again, by damped steps, as the Born charges had missed their sum rule), 2 runs (127 to 129 atoms): 3,590 to 7,255 s each on 16 vCPUs (AMD EPYC, Intel Xeon)."]}